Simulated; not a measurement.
{"title": "MeOH breaking the Si–N back bond of (*N)₂SiF₂, on β-Si₃N₄(0001) with 6.0 NH₂ and 6.0 NH per nm² (after 1 HF)", "sort": "cleavage of a back bond", "process": "chemical etching, by neutral molecules or atoms in a vacuum, with no ions, light or solvent", "equation": "(*N)₂SiF₂ + MeOH(g) → (*N)SiF₂(OCH₃) + *NH", "notation": "A star marks an atom that is bound to the rest of the solid, a dot a dangling bond, and (g) one molecule or atom in the gas.", "surface": "β-Si₃N₄(0001) with 6.0 NH₂ and 6.0 NH per nm². On the reacting Si atom, F took the place of NH₂. The surface had already been through (*N)₂(*NH)SiF + HF(g) → (*N)₂SiF₂···*NH₂. Each earlier step gave the lowest such product that a search found, whatever its barrier. The reacting atom also has a dative bond to *NH₂, which the step's equation leaves out.", "molecules": ["MeOH, methanol"], "series": [{"series": "A molecule breaks one of a surface atom's bonds (the proton's relay: none; the surface: β-Si₃N₄(0001) with 6.0 NH₂ and 6.0 NH per nm²; the site: 1; the bond: to *N (a back bond); the atom's end groups: F₂; the atom's bonds to the solid: 2; the earlier steps: 1 × HF)", "what_changes": "the etchant", "here": "MeOH"}, {"series": "A molecule breaks one of a surface atom's bonds (the etchant: MeOH; the proton's relay: none; the atom's end groups: F₂; the atom's bonds to the solid: 2; the earlier steps: 1 × HF; the kind of bond: one to the solid)", "what_changes": "the surface and its site", "here": "β-Si₃N₄(0001) with 6.0 NH₂ and 6.0 NH per nm²; site 1; (*N)₂SiF₂; bond to *N (a back bond)"}, {"series": "A molecule breaks one of a surface atom's bonds (the etchant: MeOH; the proton's relay: none; the surface: β-Si₃N₄(0001) with 6.0 NH₂ and 6.0 NH per nm²; the site: 1; the atom's end groups at first: F; the kind of bond: one to the solid; the earlier steps' gas: HF)", "what_changes": "the number of earlier steps on that atom", "here": "1, (*N)₂SiF₂, bond to *N (a back bond)"}], "method": {"slab": "The slab was cut from the bulk crystal, with five atomic planes. Its lowest layers are held at the bulk's places, and their cut bonds are capped with H. Its top was annealed with the learned potential PET-MAD-S 1.6, and r²SCAN+rVV10 then chose among several forms. For this record DFT relaxed all but the 60 held atoms of the slab's 159 (Si₄₅N₆₈H₄₄F₂), in a periodic cell of 13.16 by 13.16 Å at 120° (1.50 nm²) that is 25 Å high. The cell's sides and the held atoms' places were set beforehand, with our DFT code, another plane-wave PAW code.", "dft": "Plane-wave PAW DFT in VASP 6.6.1, with a cutoff of 500 eV, the Γ point alone, Gaussian smearing of 0.01 eV and a dipole correction. Each gas is one molecule in a box, at the same cutoff. The PAW datasets are VASP's C_GW_new, F_GW_new, H_GW, N_GW_new, O_GW_new and Si, whose projectors are applied in real space on slabs. Structures were converged on r²SCAN+rVV10's own forces, to 0.03 eV/Å unless a doubt says otherwise, by our optimiser, in which a learned potential only chooses the next point. Each energy is then a single point from a fresh start, with its total moment held at a whole number. Where a closed shell on a slab had orbitals that polarise easily, or a narrow gap, a start with opposed moments was tried too, and a triplet if that won, if the gap was narrow or, in r²SCAN+rVV10, if one atom had filled and empty levels close together. A molecule with a small gap was tried at other total moments. Other methods began from r²SCAN+rVV10's moments, and on a slab kept an open shell's total. The lowest state is given, and that search can miss a lower one. The values in HSE06-D3(BJ), rev-vdW-DF2 and RPBE are such single points on r²SCAN+rVV10's structures, and not those methods' own minima or saddles. RPBE has no dispersion term, so can put a state that dispersion binds, as it does a large adsorbed molecule, far too high. Short launches in RPBE start each run, seed its spins, and print the charges of r²SCAN+rVV10's orbitals, which they then hold still. Their energies and forces, of which VASP can warn, aren't used. HSE06's exact exchange is on VASP's coarser grid (PRECFOCK = Fast), which by an estimate puts about 1% of such cases off by 0.02 to 0.05 eV, or over 10% of a small value.", "search": "Paths were searched with the potential PET-MAD (PET-MAD-S 1.6, learned from r²SCAN without spin), with D3(BJ) added. From 2 choices of reacting atoms it relaxed 189 poses with the bonds half made, tried to climb from 22 of them to saddles, and drove the bonds from 16 other starts, and found 36 paths, repeats included. 2 of the lowest paths were then tried in DFT. The record gives one that runs downhill from the gas if there is one, and otherwise the lowest, preferring those without side reactions. Each saddle has a negative curvature in DFT, and was followed down on both sides. A lower path, or another reaction altogether, may exist. Any barrier between the gas and the path's start wasn't searched for in DFT. Beside those counts, a second search from 35 new starts, with another learned potential, offered DFT no further path. The lowest product was also sought by a second search, from new starts.", "clusters": "A value “on a cluster” is the slab's in HSE06-D3(BJ), plus the named method's less HSE06-D3(BJ)'s on CH16F2N4OSi4, which is cut from each structure around the reacting atoms, with H on its 10 cut bonds. A gas is its own cluster. Those runs are PySCF's, all-electron and scalar-relativistic (X2C), with density fitting and no counterpoise correction. The functionals are in x2c-TZVPPall with added diffuse functions, and the VV10 and rVV10 terms are evaluated on densities that were converged without them. Whatever the cluster leaves out, such as most of a molecule's binding by dispersion, stays the hybrid's. As a test of the cut, the change from r²SCAN+rVV10 to HSE06-D3(BJ) in the barrier differs by 0.02 eV between cluster and slab, or 1% of that value. In six steps of deposition, ωB97M-V's values on a cluster lay a mean 0.07 eV (6%) from its values on the whole slab in our DFT code, mostly binding more, and 0.19 eV (25%) for one adsorption.", "zero_point_terms": "They are harmonic, from the vibrations of 16 atoms at and around the reacting bonds, with all the others held. DFT's are from central differences of 0.03 Å, which soften the turning of an X–H, so that a free H₂'s or HF's reads up to about 200i cm⁻¹. "}, "known_errors": ["Where 17 saddles from the same search were set against experiments, mostly for small molecules on silicon and metals, r²SCAN+rVV10's energy from the gas was off by 0.38 eV on average (70% of their mean size), and too low in 16. Against seven measured activation energies of eliminations from silanes, halodisilanes and germanes in the gas, r²SCAN+rVV10 with zero-point terms was off by 0.18 eV on average (8%), and missed our mark on the changes between like reactions (0.28 eV off, or about 100% of their mean size). On those molecules ωB97M-V (7%) and CCSD(T) (5%) met our marks. The highest step of one atom's removal didn't predict the measured activation energies of eight whole etches of Si and SiO₂, and missed our mark. Three of those, all by halogens or their atoms, had a stage for which no path to a stable product was found, and the other five were off by 0.8 eV on average (about 80%). These checks, and any counts of repeated searches, are from calculations in our DFT code, another code. The quickest 26 of 28 steps that were searched afresh in both codes had the same sort of outcome, though in one a search found only a part of the path. Their r²SCAN+rVV10 barriers and other energies differed by a mean 0.018 eV (under 2%), and by at most 0.05 eV but for two reaction energies (0.13 and 0.28 eV), whose searches probably found different products. The other 2 weren't compared.", "In a random 44 steps with a whole barrier, a harder search from another seed moved that by a mean 0.04 eV (3%), and lowered no highest saddle by over 0.05 eV, but in two it found only a barrier 0.3 or 0.5 eV (5 or 48%) higher. Of eight with a partial or stray path, it lowered one by 1.05 eV (75% of those barriers' mean). Of 11 with no barrier, it gave a saddle in one. ", "Energies are electronic ones, extrapolated to no smearing, with no zero-point, thermal or entropy terms and no spin–orbit coupling. They hold for this slab and coverage, and the slab's size wasn't varied for this case.", "A surface that earlier steps prepared may not be in its lowest form. "], "doubts": ["The crystal's own narrow channels run straight through the slab, to its held back.", "Some of these results are doubtful; see the notes after them."], "reacting_bonds": {"mechanism_searched": "The reacting Si atom gains OCH₃, and the N atom from which it parts gains H.", "site_and_mechanism": "directly", "bonds_to_form": ["Si85–O161", "N79–H165"], "bonds_to_break": ["O161–H165", "Si85–N79"]}, "outcome": "One saddle was found on the path.", "values": [{"quantity": "barrier", "definition": "The energy of the saddle less that of the path's start.", "eV": {"r²SCAN+rVV10": 1.87, "HSE06-D3(BJ)": 1.97, "rev-vdW-DF2": 1.88, "RPBE": 2.4, "ωB97M-V on a cluster": 1.94}, "agreement": "The slab's 3 methods with dispersion span 0.10 eV, or 5% of r²SCAN+rVV10's value.", "zero_point_term_to_add_eV": {"r²SCAN+rVV10": -0.01}}, {"quantity": "saddle's energy from the gas", "definition": "The energy of the saddle less that of the reactants apart. It's negative where the saddle lies below the gas's level.", "eV": {"r²SCAN+rVV10": 1.26, "HSE06-D3(BJ)": 1.41, "rev-vdW-DF2": 1.31, "RPBE": 2.21, "ωB97M-V on a cluster": 1.39}, "agreement": "The slab's 3 methods with dispersion agree on the sign, and span 0.15 eV, or 12% of r²SCAN+rVV10's value. RPBE, without dispersion, has the same sign as r²SCAN+rVV10.", "zero_point_term_to_add_eV": {"r²SCAN+rVV10": 0.03}}, {"quantity": "reverse barrier", "definition": "The energy of the saddle less that of the path's end.", "eV": {"r²SCAN+rVV10": 2.41, "HSE06-D3(BJ)": 2.38, "rev-vdW-DF2": 2.32, "RPBE": 2.96, "ωB97M-V on a cluster": 2.43}, "agreement": "The slab's 3 methods with dispersion span 0.09 eV, or 4% of r²SCAN+rVV10's value.", "zero_point_term_to_add_eV": {"r²SCAN+rVV10": 0.0}}, {"quantity": "adsorption energy", "definition": "The energy of the path's start less that of the reactants apart. It's negative where the gas binds, before it reacts. Only places near the reacting sites were searched.", "eV": {"r²SCAN+rVV10": -0.62, "HSE06-D3(BJ)": -0.55, "rev-vdW-DF2": -0.57, "RPBE": -0.2, "ωB97M-V on a cluster": -0.55}, "agreement": "The slab's 3 methods with dispersion agree on the sign, and span 0.07 eV, or 11% of r²SCAN+rVV10's value. RPBE, without dispersion, has the same sign as r²SCAN+rVV10.", "zero_point_term_to_add_eV": {"r²SCAN+rVV10": 0.04}}, {"quantity": "reaction energy", "definition": "The energy of the path's end less that of the reactants apart. It's negative where the step releases energy. The product is the minimum in which this path ends, and may not be the lowest.", "eV": {"r²SCAN+rVV10": -1.16, "HSE06-D3(BJ)": -0.97, "rev-vdW-DF2": -1.01, "RPBE": -0.75, "ωB97M-V on a cluster": -1.04}, "agreement": "The slab's 3 methods with dispersion agree on the sign, and span 0.19 eV, or 16% of r²SCAN+rVV10's value. RPBE, without dispersion, has the same sign as r²SCAN+rVV10.", "zero_point_term_to_add_eV": {"r²SCAN+rVV10": 0.04}}], "rate_constants": {"about": "log₁₀ of rates in s⁻¹ over one saddle at one site, by harmonic transition-state theory. Each takes its method's energies, and r²SCAN+rVV10's quantum vibrations of the atoms that the zero-point terms cover, with those under 50 cm⁻¹ raised to that. The spread is that of the methods with dispersion. It isn't the whole error, since tunnelling, other paths, anharmonic motion and the other atoms' entropy are left out. None is given where a barrier is too low for the theory, or from a molecule that the method binds by under 3kT. They haven't been checked against measurements, and aren't rates of growth or etching.", "tables": [{"of": "From the gas over the saddle. It's for a free site and an ideal gas at 1 Torr, and holds while adsorbed molecules mostly desorb again. None is given where they would mostly fill the site.", "rates": [{"celsius": 25, "log10_per_second": {"r²SCAN+rVV10": -21.4, "HSE06-D3(BJ)": -24.1, "rev-vdW-DF2": -22.3, "RPBE": -37.5, "ωB97M-V on a cluster": -23.7}, "spread_in_decades": 2.7}, {"celsius": 250, "log10_per_second": {"r²SCAN+rVV10": -12.1, "HSE06-D3(BJ)": -13.7, "rev-vdW-DF2": -12.6, "RPBE": -21.3, "ωB97M-V on a cluster": -13.4}, "spread_in_decades": 1.6}, {"celsius": 600, "log10_per_second": {"r²SCAN+rVV10": -7.0, "HSE06-D3(BJ)": -8.0, "rev-vdW-DF2": -7.3, "RPBE": -12.5, "ωB97M-V on a cluster": -7.8}, "spread_in_decades": 1.0}]}, {"of": "From the path's start over the saddle. The molecule can desorb instead, so this doesn't rank gases by how readily they react.", "rates": [{"celsius": 25, "log10_per_second": {"r²SCAN+rVV10": -20.6, "HSE06-D3(BJ)": -22.2, "rev-vdW-DF2": -20.7, "RPBE": -29.5, "ωB97M-V on a cluster": -21.7}, "spread_in_decades": 1.6}, {"celsius": 250, "log10_per_second": {"r²SCAN+rVV10": -7.3, "HSE06-D3(BJ)": -8.2, "rev-vdW-DF2": -7.3, "RPBE": -12.4, "ωB97M-V on a cluster": -7.9}, "spread_in_decades": 0.9}, {"celsius": 600, "log10_per_second": {"r²SCAN+rVV10": -0.2, "HSE06-D3(BJ)": -0.7, "rev-vdW-DF2": -0.2, "RPBE": null, "ωB97M-V on a cluster": -0.6}, "spread_in_decades": 0.5}]}, {"of": "Backwards from the path's end over the saddle.", "rates": [{"celsius": 25, "log10_per_second": {"r²SCAN+rVV10": -29.7, "HSE06-D3(BJ)": -29.2, "rev-vdW-DF2": -28.1, "RPBE": -38.9, "ωB97M-V on a cluster": -29.9}, "spread_in_decades": 1.8}, {"celsius": 250, "log10_per_second": {"r²SCAN+rVV10": -12.6, "HSE06-D3(BJ)": -12.2, "rev-vdW-DF2": -11.6, "RPBE": -17.8, "ωB97M-V on a cluster": -12.7}, "spread_in_decades": 1.1}, {"celsius": 600, "log10_per_second": {"r²SCAN+rVV10": -3.5, "HSE06-D3(BJ)": -3.3, "rev-vdW-DF2": -3.0, "RPBE": -6.6, "ωB97M-V on a cluster": -3.6}, "spread_in_decades": 0.6}]}]}, "states": {"about": "All of these are r²SCAN+rVV10's, unless a key names another method. An atom's number is its place in the cell, and a bonded neighbour is any atom within about 1.3 times the sum of the covalent radii, which at a saddle can be a mere contact. Energies count from the surface before the step, with any arriving gas far away. An imaginary wavenumber is from DFT's curvature along a direction that the optimiser's model gave, so its size is roughly a lower limit. Stiff vibrations are the harmonic ones above 1300 cm⁻¹, of the atoms around the reacting bonds alone. A slab's gap and edges are those of the whole thin slab at its k-points, surface states and underside included, so they aren't the material's own. Where a molecule has no bound empty level, its LUMO is a state of its box. The dipole is the whole cell's, and is positive where its positive end is on top. Bader's charges are from VASP's smooth valence density, in basins that critic2 found, and in tests lay up to 0.23 e from those of our DFT code (about 6% of Si's, and 10% of H's). ", "in_order": [{"state": "the surface before the step", "is": "a minimum", "lengths_Å": {"Si85–N79": 1.83}, "stiff_vibrations_per_cm": [1307, 1619, 2895, 3108], "bonded_neighbours_Å": {"N79": "Si67 1.73, Si43 1.73, Si85 1.83", "Si85": "F157 1.67, F158 1.70, N94 1.73, N79 1.83, N99 1.89"}, "bader_charges_e": {"N79": -2.29, "Si85": 3.18}, "gap_eV": {"r²SCAN+rVV10": 3.86, "HSE06-D3(BJ)": 4.39}, "band_edges_from_the_vacuum_eV": {"r²SCAN+rVV10": {"highest_filled": -4.59, "lowest_empty": -0.72}, "HSE06-D3(BJ)": {"highest_filled": -5.19, "lowest_empty": -0.8}}, "dipole_e_Å": 0.46}, {"state": "the arriving gas", "is": "a molecule of CH₄O", "lengths_Å": {"O161–H165": 0.96}, "stiff_vibrations_per_cm": [1369, 1464, 1487, 1501, 2985, 3039, 3116, 3801], "bonded_neighbours_Å": {"O161": "H165 0.96, C160 1.42", "H165": "O161 0.96"}, "bader_charges_e": {"O161": -1.17, "H165": 0.61}, "homo_lumo_gap_eV": {"r²SCAN+rVV10": 6.37, "HSE06-D3(BJ)": 7.04}}, {"state": "the path's start", "is": "a minimum", "energy_eV": -0.62, "lengths_Å": {"Si85–O161": 4.0, "N79–H165": 4.35, "O161–H165": 0.98, "Si85–N79": 1.82}, "bonded_neighbours_Å": {"N79": "Si67 1.73, Si43 1.73, Si85 1.82", "Si85": "F157 1.66, F158 1.76, N94 1.73, N79 1.82, N99 1.88", "O161": "H165 0.98, C160 1.42", "H165": "O161 0.98"}, "bader_charges_e": {"N79": -2.3, "Si85": 3.18, "O161": -1.21, "H165": 0.66, "sum over the atoms from the gas": 0.0}, "gap_eV": {"r²SCAN+rVV10": 3.82, "HSE06-D3(BJ)": 4.28}, "dipole_e_Å": 0.55}, {"state": "the saddle", "is": "a saddle", "energy_eV": 1.26, "lengths_Å": {"Si85–O161": 1.75, "N79–H165": 1.7, "O161–H165": 1.06, "Si85–N79": 3.0}, "angles_deg": {"H165–O161–Si85": 103, "N79–Si85–O161": 62, "O161–H165–N79": 148, "Si85–N79–H165": 48}, "imaginary_wavenumber_per_cm": 444, "bonded_neighbours_Å": {"N79": "Si67 1.67, Si43 1.69", "Si85": "F158 1.62, F157 1.69, N94 1.70, N99 1.96, O161 1.75", "O161": "H165 1.06, C160 1.46, Si85 1.75", "H165": "O161 1.06"}, "bader_charges_e": {"N79": -2.21, "Si85": 3.19, "O161": -1.37, "H165": 0.68, "sum over the atoms from the gas": -0.09}, "gap_eV": {"r²SCAN+rVV10": 3.46, "HSE06-D3(BJ)": 3.9}, "dipole_e_Å": 0.74}, {"state": "the path's end", "is": "a minimum", "energy_eV": -1.16, "lengths_Å": {"Si85–O161": 1.63, "N79–H165": 1.02, "O161–H165": 2.97, "Si85–N79": 3.98}, "bonded_neighbours_Å": {"N79": "H165 1.02, Si43 1.69, Si67 1.70", "Si85": "F158 1.59, F157 1.61, O161 1.63, N94 1.69", "O161": "C160 1.43, Si85 1.63", "H165": "N79 1.02"}, "bader_charges_e": {"N79": -2.02, "Si85": 3.2, "O161": -1.4, "H165": 0.46, "sum over the atoms from the gas": -0.34}, "gap_eV": {"r²SCAN+rVV10": 3.82, "HSE06-D3(BJ)": 4.32}, "dipole_e_Å": 0.57, "other_bonds_since_the_reactants": "Si85–N99 parted"}]}, "structures": {"about": "Positions in Å of the reacting groups and the atoms that hold them, with the vacuum along +z. The minima and saddles are r²SCAN+rVV10's. The slab is periodic in its plane, so two bonded atoms may be printed a cell apart.", "the path's start": "Si43 1.52 2.19 10.14; Si67 2.64 -0.17 11.58; N79 1.91 1.39 11.62; Si85 1.63 2.14 13.25; N94 2.22 3.76 13.17; N99 -0.21 2.41 12.95; F157 2.78 1.19 13.96; F158 1.01 2.14 14.89; C160 -0.18 0.75 17.46; O161 0.13 0.02 16.28; H162 0.73 1.10 17.96; H163 -0.81 1.62 17.25; H164 -0.71 0.09 18.14; H165 0.63 0.64 15.71", "the saddle": "Si43 1.51 2.14 10.19; Si67 2.66 -0.21 11.51; N79 1.85 1.24 11.58; Si85 1.36 2.67 14.18; N94 2.08 3.94 13.30; N99 -0.33 2.69 13.18; F157 2.76 2.39 15.07; F158 0.51 3.00 15.52; C160 1.61 0.16 15.25; O161 1.12 0.94 14.12; H162 2.69 0.05 15.22; H163 1.32 0.72 16.14; H164 1.12 -0.81 15.21; H165 1.38 0.69 13.12", "the path's end": "Si43 1.50 2.21 10.09; Si67 2.69 -0.22 11.55; N79 2.00 1.33 11.45; Si85 2.00 3.08 15.03; N94 2.26 3.91 13.58; N99 -0.20 2.42 12.92; F157 2.36 4.02 16.29; F158 0.57 2.56 15.47; C160 2.80 0.73 16.07; O161 2.95 1.77 15.10; H162 3.68 0.08 15.99; H163 2.74 1.14 17.08; H164 1.91 0.14 15.85; H165 2.15 1.95 12.25"}, "notes_on_the_results": {"doubts": ["By the path's end, Si85–N99 parted too. The equation doesn't show that, and the energies include it."]}, "run_times": ["search for the lowest product with the learned potential PET-MAD and D3(BJ), 4 runs (159 to 165 atoms): 590 to 1,182 s each on 16 vCPUs (AMD EPYC).", "relaxations with the learned potential PET-MAD and D3(BJ) (159 atoms): 1,210 s on 8 vCPUs (AMD EPYC).", "search for the step's paths with the learned potential PET-MAD and D3(BJ) (165 atoms): 5,827 s on 16 vCPUs (Intel Xeon).", "starts for a second search with the learned potential PET-MAD and D3(BJ) (165 atoms): 645 s on 8 vCPUs (AMD EPYC).", "searches for saddles and their ends with a learned potential, and not DFT (165 atoms): 82 s on one shared H100.", "first guesses at the step's saddles with the learned potential PET-MAD and D3(BJ) (165 atoms): 649 s on 16 vCPUs (AMD EPYC).", "relaxations with a learned potential, and not DFT (165 atoms): 41 s on one shared H100.", "checks of the proposed structures with the learned potential PET-MAD and D3(BJ) (165 atoms): 29 s on 8 vCPUs (AMD EPYC).", "single points of a molecule or a capped cluster in HSE06-D3(BJ), ωB97M-V, r²SCAN+rVV10, in a triple-zeta basis, in PySCF, 2 runs (6 to 22 atoms): 30 to 327 s each on 8 vCPUs (AMD EPYC).", "single points of a molecule or a capped cluster in HSE06-D3(BJ), ωB97M-V, r²SCAN+rVV10, in a triple-zeta basis, in PySCF, 3 runs (28 atoms): 230 to 488 s each on 16 vCPUs (AMD EPYC)."]}